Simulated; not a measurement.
{"formula": "K2Sc2SnO6", "space_group": "C2/m", "property": "Bader charges", "method": {"name": "r²SCAN, with Bader's analysis of the density", "program": "our DFT code", "known_error": "In our tests on over 100 crystals, our DFT code's and VASP's mean charges of an element differed by 0.01 e in the median, and by about 0.3 e at most, in perchlorates, where our DFT code's match a calculation with all the electrons."}, "notes": ["A Bader charge is not an oxidation state: in a salt it's usually smaller, and in an alloy it also counts how the atoms share the space.", "Our own script averages the atoms' charges, and gives any maximum of the density on a bond between two like atoms of a non-metal or metalloid to those atoms.", "The values leave out spin–orbit coupling.", "The remaining notes are on the crystal's structure and ground state.", "The gap in r²SCAN is typically 20 to 30% too narrow, by our tests."], "values": {"mean_charges_e": {"K": 0.85, "Sc": 2.08, "Sn": 2.48, "O": -1.39}, "mean_basin_volumes_Å3": {"K": 18.9, "Sc": 8.5, "Sn": 10.3, "O": 15.8}}, "structure": {"cell": {"a": 5.515, "b": 9.52, "c": 6.528, "beta": 106.62}, "sites": [["K", "4g", 0, 0.1685, 0], ["Sc", "4h", 0, 0.3343, 0.5], ["Sn", "2c", 0, 0, 0.5], ["O", "4i", 0.2659, 0, 0.3302], ["O", "8j", 0.2195, 0.166, 0.6705]], "relaxed_in": "r²SCAN", "starting_structure": "a calculated one from the Alexandria database"}, "ground_state": {"method": "r²SCAN", "program": "our DFT code", "energy_above_hull_meV_per_atom": 8, "magnetic_order": "none"}, "notes_on_the_results": {"notes": ["The basins leave out 2% of the cell, where the density is under 0.001 electrons per bohr³."]}, "run_times": {"this_property": ["Our DFT code, r²SCAN single point with Bader charges (11 atoms, 245 k-points): 28 s on 4 vCPUs (Intel Xeon)."]}}